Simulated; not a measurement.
{"formula": "Ag4HgGe2S7", "space_group": "Cc", "property": "band gap under pressure", "method": {"name": "r²SCAN, from cells of slightly less and more volume with the shape and atoms relaxed, at 0 K", "program": "dft", "known_error": "In our tests of r²SCAN on nine mostly stiff crystals without moments, the gap's dE/d ln V was on average 1.0 eV from the measured one and its dE/dP 7 meV per GPa, though a soft crystal's error per GPa can be many times that."}, "notes": ["The slopes leave out spin–orbit coupling, which can change them.", "The remaining notes are on the crystal's structure and ground state.", "r²SCAN puts Cu's and Ag's filled d levels too high, so such a compound's gap is typically 0.6 to 1.1 eV too narrow, and can close."], "values": {"gap_slope_with_pressure_meV_per_GPa": 42.5, "gap_slope_with_log_volume_eV": -2.14, "least_direct_gap_slope_with_log_volume_eV": -2.9, "hydrostatic_bulk_modulus_GPa": 50.2}, "structure": {"cell": {"a": 17.629, "b": 6.817, "c": 10.583, "beta": 92.8}, "sites": [["Ag", "4a", 0, 0.1066, 0], ["Ag", "4a", 0.0642, 0.2809, 0.3643], ["Ag", "4a", 0.2145, 0.3138, 0.0712], ["Ag", "4a", 0.2776, 0.1709, 0.4553], ["Hg", "4a", 0.4294, 0.1649, 0.1864], ["Ge", "4a", 0.1387, 0.1788, 0.7115], ["Ge", "4a", 0.3488, 0.3293, 0.784], ["S", "4a", 0.0497, 0.3298, 0.8213], ["S", "4a", 0.1075, 0.1257, 0.168], ["S", "4a", 0.1639, 0.3381, 0.5398], ["S", "4a", 0.244, 0.1703, 0.8551], ["S", "4a", 0.3147, 0.3592, 0.2517], ["S", "4a", 0.3903, 0.1852, 0.6119], ["S", "4a", 0.4342, 0.2882, 0.9416]], "relaxed_in": "r²SCAN", "starting_structure": "a calculated one from the Materials Project"}, "ground_state": {"method": "r²SCAN", "program": "dft", "energy_above_hull_meV_per_atom": 3, "band_gap_eV": 0.92, "band_gap_with_spin_orbit_eV": 0.91, "magnetic_order": "none"}, "notes_on_the_results": {"notes": ["With 2% less and more volume (steps of 0.02 in ln V), and the shape and atoms relaxed, the pressure changes by +1.04 and −0.97 GPa, which is a bulk modulus of 50.2 GPa. Each 1% of volume changes a by 0.23%, b by 0.50% and c by 0.28%, and the angles too.", "The r²SCAN gap changes by +42 meV when squeezed and by −44 meV when stretched, so dE/d ln V is −2.14 eV and dE/dP is 42.5 meV per GPa.", "The least direct gap changes by +57 meV when squeezed and by −59 meV when stretched, so its dE/d ln V is −2.90 eV and its dE/dP is 57.8 meV per GPa."]}, "run_times": {"this_property": ["r²SCAN relaxation in a fixed cell, 7 runs (28 atoms, 72 k-points): from 1.8 min (4 steps) to 7.1 min (9 steps) on 16 vCPUs (AMD EPYC), summing to 31 min.", "r²SCAN single point with band energies, 3 runs (28 atoms, bands at 28 k-points): from 46 s to 74 s (both of those: 45 k-points) on 16 vCPUs (AMD EPYC), summing to 3.1 min.", "Together these used 9.2 vCPU-hours."]}}